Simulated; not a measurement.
{"formula": "ErCuAl", "space_group": "P-62m", "property": "electric field gradients and quadrupole couplings", "method": {"name": "r²SCAN", "program": "our DFT code", "known_error": "In our tests on 74 crystals, 83 quadrupole couplings of various elements lay typically 10% from the measured ones, and within 25% four times in five, though small ones can be far off."}, "notes": ["The gradients are for atoms at rest. Vzz is the tensor's principal value of largest size. A coupling is the size of eQVzz/h, for the isotope's tabulated quadrupole moment Q (Stone, IAEA, INDC(NDS)-0833, 2021). A site's number counts its element's sites in the structure's order.", "In our tests on five metals of lanthanides with 4f in the core, each relaxed in both codes, our DFT code's and VASP's gradients at atoms other than the lanthanide and Pt differed by up to a quarter, and small ones and their asymmetries by more.", "Any hyperfine field from the 4f moments of Er is left out.", "The remaining notes are on the crystal's structure and ground state.", "Er is calculated as trivalent, with its 4f electrons held in the core, so their moment and levels are left out. Its PAW file is pslibrary's, regenerated with an added f projector that was set by agreement with VASP."], "caution": "Some of these results are doubtful; see the notes after them.", "values": {"sites": {"Er": {"Vzz_1e21_V_per_m2": null}, "Cu1": {"Vzz_1e21_V_per_m2": -1.73, "asymmetry": 0.0, "Vzz_axis": "along c", "isotope": "63Cu", "quadrupole_coupling_size_MHz": 9.19, "highest_NQR_line_MHz": 4.6}, "Cu2": {"Vzz_1e21_V_per_m2": 3.57, "asymmetry": 0.0, "Vzz_axis": "along c", "isotope": "63Cu", "quadrupole_coupling_size_MHz": 19.0, "highest_NQR_line_MHz": 9.5}, "Al": {"Vzz_1e21_V_per_m2": 0.6, "asymmetry": 0.0, "isotope": "27Al", "quadrupole_coupling_size_MHz": 2.13, "highest_NQR_line_MHz": 0.64}}}, "structure": {"cell": {"a": 6.949, "c": 3.957}, "sites": [["Er", "3f", 0.4151, 0, 0], ["Cu", "1a", 0, 0, 0], ["Cu", "2d", "1/3", "2/3", 0.5], ["Al", "3g", 0.7647, 0, 0.5]], "relaxed_in": "r²SCAN", "starting_structure": "a calculated one from the Materials Project"}, "ground_state": {"method": "r²SCAN", "program": "our DFT code", "energy_above_hull_meV_per_atom": 0, "magnetic_order_without_4f_moments": "none"}, "notes_on_the_results": {"notes": ["In 10²¹ V/m², Vzz comes out as +3.9 (asymmetry 0.91) at Er. That isn't given as a value, since the 4f electrons are frozen as a round shell, which leaves out their own gradient.", "At Cu2, a coarser mesh of k-points changes the gradient by 5%.", "By Löwdin's projections, Cu1's d orbitals hold 9.67 electrons, and dxy + dx²−y² − (dxz + dyz)/2 − dz² is +0.02, with z along the axis of Vzz; Cu2's d orbitals hold 9.67 electrons, and dxy + dx²−y² − (dxz + dyz)/2 − dz² is +0.02, with z along the axis of Vzz. These counts move charge from anions to cations, so they compare only between sites with like neighbours, and to about 0.03 electron. A positive imbalance makes Vzz more positive, but uneven p orbitals, which aren't counted, often outweigh it.", "At Al, a coarser mesh of k-points may change the gradient by up to a quarter, or by 0.04 × 10²¹ V/m² where it is small.", "Where the asymmetry is near 1, Vzz's sign and axis say little.", "The remaining notes are on the crystal's structure and ground state.", "Learned potentials relaxed some other structures of this formula and put them higher, and DFT didn't calculate them, so one may still be lower."]}, "run_times": {"this_property": ["Our DFT code, r²SCAN single point with electric field gradients (9 atoms, 3,024 k-points): 22 s on 16 vCPUs (AMD EPYC).", "Our DFT code, r²SCAN single point with electric field gradients (9 atoms, 1,296 k-points): 49 s on 4 vCPUs (AMD EPYC).", "Our DFT code, r²SCAN single point (9 atoms, 637 k-points): 38 s on 4 vCPUs (AMD EPYC).", "Together these used 12 vCPU-minutes."]}}